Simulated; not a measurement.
{"formula": "Na3Pd3IrO8", "space_group": "C2/m", "property": "relaxed structure and formation energy", "method": {"name": "r²SCAN", "program": "The DFT code, and the DFT code for spin–orbit coupling, in r²SCAN's locally collinear form", "known_error": "On oxides and halides in our tests, it missed measured formation enthalpies by 0.07 eV per atom and volumes by 1% on average. Its competing phases and elements may have used any of our builds. Put on one zero, their energies agreed within 0.13 meV per atom in nine of ten, but about one magnetic run in fifty ended in another state."}, "notes": ["A learned potential took the relaxation's first steps, and DFT finished it. No distortion of lower symmetry was looked for, except any that an order of spins or orbitals brings, so the crystal may be unstable against one.", "The values with spin–orbit coupling rest on a further run, with no atom moved and the spins started along c. All the others leave it out.", "The hull is built from a list of measured and predicted phases of these elements, in the same method. Most of those were relaxed by a learned potential and then loosely by DFT, which in a few left the potential's cell as it was.", "In our tests the cohesive energies of 22 transition metals missed by 0.4 eV per atom on average, and a compound carries its elements' errors in proportion.", "A label such as Na1 counts that element's sites, in the structure's order.", "The formation energy is relative to bcc Na, fcc Pd (ferromagnetic in r²SCAN, unlike the real metal; the moments lower that metal by about 10 meV per Pd atom), fcc Ir and O₂ molecules.", "Our list of phases has no other structure of this formula, so none was compared.", "Its gap is called direct or indirect in the zone of the magnetic cell, which is twice as large as the crystal's primitive cell and folds its bands.", "The magnetic orders were compared without spin–orbit coupling, which is strong on Ir, and can change which is lowest.", "r²SCAN can choose the wrong magnetic order, or give one to a crystal that really has none."], "caution": "Some of these results are doubtful; see the notes after them.", "values": {"formation_energy_eV_per_atom": -1.013, "energy_above_hull_meV_per_atom": 64, "cohesive_energy_eV_per_atom": 4.04, "band_gap_eV": 0.35, "gap_is_direct": false, "least_direct_gap_eV": 0.39, "density_g_per_cm3": 6.14, "volume_Å3_per_atom": 12.77, "magnetic_order": "antiferromagnetic", "kind_of_order_is_decided_in_this_method": true, "net_moment_μB_per_formula_unit": 0.0, "formation_energy_with_spin_orbit_eV_per_atom": -1.023, "band_gap_with_spin_orbit_eV": 0.38, "dimensions_of_bonding": 3, "is_polar": false, "nearest_neighbours_Å": {"Ir–O": 1.95, "Pd–O": 2.0, "Na–O": 2.28}, "neighbours": {"Na1": "8 O (4 at 2.35, 2 at 3.20 and 2 at 3.22 Å) and 2 Ir at 3.03 Å", "Na2": "6 O (2 at 2.28, 2 at 2.42 and 2 at 2.47 Å)", "Pd1": "6 O (4 at 2.00 and 2 at 2.08 Å) [PdO₆ octahedron, angles 80 to 100°]", "Pd2": "4 O (2 at 2.03 and 2 at 2.04 Å) [PdO₄ square, angles 84 to 96°]", "Ir": "6 O (4 at 1.95 and 2 at 2.00 Å) [IrO₆ octahedron, angles 82 to 98°]", "O1": "1 Ir at 2.00 Å, 2 Pd at 2.04 Å and 2 Na at 2.47 Å", "O2": "3 Pd (2 at 2.03 and 1 at 2.08 Å) and 3 Na (2 at 2.42 and 1 at 3.22 Å)", "O3": "1 Ir at 1.95 Å, 1 Pd at 2.00 Å (Ir–O–Pd 99°) and 2 Na at 2.28 and 2.35 Å"}, "shortest_distances_of_other_pairs_Å": {"Na–Na": 3.01, "Pd–Pd": 3.01, "Pd–Ir": 3.01, "Na–Pd": 3.03}, "lowest_mixture_of_other_formulas": [{"formula": "NaPd3O4", "space_group": "Pm-3n", "share_of_atoms": 0.427, "formation_energy_eV_per_atom": -0.891, "structure_is_from": "the Materials Project"}, {"formula": "NaIrO3", "space_group": "Cmcm", "share_of_atoms": 0.333, "formation_energy_eV_per_atom": -1.188, "structure_is_from": "the Materials Project"}, {"formula": "Na2PdO3", "space_group": "Fddd", "share_of_atoms": 0.24, "formation_energy_eV_per_atom": -1.252, "structure_is_by_analogy": true}], "energy_above_that_mixture_meV_per_atom": 64}, "structure": {"cell": {"a": 11.812, "b": 6.023, "c": 6.063, "beta": 117.33}, "sites": [["Na", "2a", 0, 0, 0], ["Na", "4f", 0.25, 0.25, 0.5], ["Pd", "2d", 0, 0.5, 0.5], ["Pd", "4e", 0.25, 0.25, 0], ["Ir", "2c", 0, 0, 0.5], ["O", "4i", 0.1846, 0, 0.7449], ["O", "4i", 0.3065, 0, 0.2527], ["O", "8j", 0.0334, 0.2445, 0.3262]], "relaxed_in": "r²SCAN", "before_relaxation": {"source": "a calculated one from the Alexandria database", "space_group": "C2/m", "cell": {"a": 12.035, "b": 6.106, "c": 6.178, "beta": 117.37}, "sites": [["Na", "2a", 0, 0, 0], ["Na", "4f", 0.25, 0.25, 0.5], ["Pd", "2d", 0, 0.5, 0.5], ["Pd", "4e", 0.25, 0.25, 0], ["Ir", "2c", 0, 0, 0.5], ["O", "4i", 0.1833, 0, 0.7463], ["O", "4i", 0.3055, 0, 0.2495], ["O", "8j", 0.0344, 0.2431, 0.3285]]}}, "notes_on_the_results": {"notes": ["Through its 8 O, Na1 shares faces with 2 Ir, edges with 4 Na and 4 Pd, and corners with 4 Na and 6 Pd. Through its 6 O, Na2 shares edges with 4 Na, 4 Pd and 2 Ir, and corners with 2 Na (Na–O–Na 139°) and 4 Pd. Through its 6 O, Pd1 shares edges with 4 Na and 2 Ir, and corners with 6 Na and 4 Pd (Pd–O–Pd 115°). Through its 4 O, Pd2 shares edges with 4 Na and 2 Pd, and corners with 4 Na, 2 Pd (Pd–O–Pd 115°) and 2 Ir. Through its 6 O, Ir shares faces with 2 Na, edges with 4 Na and 2 Pd, and corners with 4 Pd.", "Spin–orbit coupling changes the gap by at most a third, and on average narrows the direct gaps by under a third of the least one, so the bands are taken not to be inverted by it.", "Without a U, the gap in r²SCAN of a compound with moments on an open d shell can be several times too narrow.", "The two runs' gaps are 0.38 eV with the coupling and 0.36 eV without it. The gap with the coupling is given as it stands, so its difference from the ground state's own gap includes the change of PAW data. The spins' common axis was held where it started, and another may be lower in energy.", "With spin–orbit coupling, Ir's spin density can point many ways within each atom, and r²SCAN has no unique form for that. The run with it takes the locally collinear form, which follows the spin's direction at each point. The gap and Ir's spin can depend strongly on that choice, and on the code. The projected form, which is the DFT code's default and takes only the spin along one axis, tends to give narrower gaps, and the multicollinear form wider ones. None is known to be the most accurate. We haven't tested this form's energies or densities of states against another code."]}, "run_times": {"relaxation_and_ground_state": ["The learned potential PET-MAD, first guess at the structure, which DFT may not use (15 atoms): 17 s on 4 vCPUs (AMD EPYC).", "r²SCAN single point, 2 runs (15 atoms): 20 s (120 k-points, light settings) and 91 s (60 k-points, spin-polarised) on 4 vCPUs (Intel Xeon).", "r²SCAN single point, 17 runs (spin-polarised): from 7 s (15 atoms, 120 k-points, light settings) to 2.3 min (30 atoms, 224 k-points) on 16 vCPUs, summing to 6.7 min.", "r²SCAN relaxation (15 atoms, 6×6×6 k-mesh, spin-polarised, 5 steps): 39 s on 16 vCPUs (Intel Xeon).", "r²SCAN single point with band energies, 2 runs (30 atoms, 224 k-points, spin-polarised): 1.7 min (bands at 37 k-points) and 3.0 min (bands at 193 k-points) on 16 vCPUs (Intel Xeon).", "r²SCAN single point with band energies (30 atoms, 32 k-points, bands at 14 k-points, spin-polarised): 44 s on 16 vCPUs (Intel Xeon).", "r²SCAN+SOC single point with band energies (30 atoms, 32 k-points, bands at 14 k-points, with a search for the band edges over many further k-points): 2.2 min on 16 vCPUs (Intel Xeon).", "Together these used 4.2 vCPU-hours."]}}